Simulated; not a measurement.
{"formula": "K3Ca2H7", "space_group": "I4/mmm", "property": "band gap", "method": {"name": "HSE06, without phonons or spin–orbit coupling, but for the values that name the coupling", "program": "dft", "known_error": "In our tests on crystals other than halides to which it gave 4 to 6 eV, HSE06 missed 14 measured band gaps by 0.4 eV on average, nearly always too narrow, and 28 edges of absorption by as much, either way."}, "notes": ["HSE06's band edges were sought on its k-mesh, at points where the ground state's bands lie at or near their edges, and where its own levels pointed to a narrower gap. So a place that symmetry doesn't fix is usually taken from those bands, and is only rough.", "Coordinates of k are in the reciprocal axes of the conventional cell."], "values": {"band_gap_eV": 4.38, "gap_type": "indirect", "valence_top_at": "near k = (0.37, 0, 1)", "conduction_bottom_at": "zone-boundary point k = (0.5, 0.5, 0.5)", "least_direct_gap_eV": 4.45, "least_direct_gap_at": "zone-boundary point k = (0.5, 0.5, 0.5)", "band_gap_with_spin_orbit_eV": 4.38}, "structure": {"cell": {"a": 4.427, "c": 23}, "sites": [["K", "2a", 0, 0, 0], ["K", "4e", 0, 0, 0.1872], ["Ca", "4e", 0, 0, 0.4024], ["H", "2b", 0, 0, 0.5], ["H", "4e", 0, 0, 0.3036], ["H", "8g", 0, 0.5, 0.0964]], "relaxed_in": "r²SCAN", "starting_structure": "a calculated one, made by putting other elements into a structure from the Materials Project or the Crystallography Open Database and relaxing it with the learned potential PET-OMat"}, "ground_state": {"method": "r²SCAN", "program": "dft", "energy_above_hull_meV_per_atom": 32, "band_gap_eV": 3.71, "magnetic_order": "none"}, "notes_on_the_results": {"notes": ["Spin–orbit coupling doesn't change the gap in r²SCAN on this structure, and so is taken not to change HSE06's."]}, "run_times": {"this_property": ["HSE06 single point with band energies (12 atoms, 25 k-points, bands at 8 k-points): 9 s on 16 vCPUs (AMD EPYC).", "r²SCAN+SOC single point with band energies (12 atoms, 49 k-points, with a search for the band edges over many further k-points): 13 s on 16 vCPUs (Intel Xeon).", "Together these used 5.9 vCPU-minutes.", "Of these, the runs added for a study of the band edges with spin–orbit coupling (methods run: r²SCAN+SOC) used 3.5 vCPU-minutes.", "A calculation may also rest on runs that weren't added for it."]}}